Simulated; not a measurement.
{"formula": "Pd4S", "space_group": "P-42_1c", "property": "phonon spectrum", "method": {"name": "harmonic phonons by finite displacements in r²SCAN", "program": "The DFT code for the forces and phonopy 4.13 for the interpolation, with our own scripts for the force constants and sums", "known_error": "In our tests on crystals that r²SCAN makes metals without moments, the entropy at 298 K was typically 2% from the measured one and at worst 13% too low (13 crystals), the highest optical frequency at Γ, without any longitudinal shift, typically 4% and at worst 14% (14), and the zone's boundary wasn't tested."}, "notes": ["The force constants are from frozen waves at 7 distinct wavevectors, on a superlattice that is at least 14 Å across.", "The electrons are smeared by 0.15 eV, which weakens any anomaly that comes from the Fermi surface.", "The sums over the modes are given whether or not the crystal survives to each temperature, and leave out anharmonicity, thermal expansion and the electrons' part.", "The k-points can move a metal's low modes far: in our tests a denser mesh raised one by half in one metal, and made a large imaginary one real in another.", "An instability that the Fermi surface causes between the calculated wavevectors could be missed, as could a weak one to a uniform strain.", "The Debye temperature is that of a Debye spectrum with the same mean frequency, and can lie far from the usual one, which rests on the sound waves.", "The dispersion's lines are in the reciprocal axes of the conventional cell, and run from Γ up to the wave that doubles the primitive cell. A point with * is interpolated, which is least sure for the lowest branches, and can make a real mode imaginary."], "values": {"has_imaginary_modes": false, "highest_frequency_cm-1": 325, "optical_frequencies_at_gamma_cm-1": [57, 57, 67, 93, 97, 97, 101, 116, 116, 123, 126, 127, 137, 137, 151, 164, 165, 168, 168, 176, 179, 224, 267, 267, 271, 315, 315], "frequencies_at_zone_boundary_cm-1": {"Z": [49, 49, 57, 57, 87, 87, 103, 103, 110, 110, 114, 114, 117, 117, 129, 129, 132, 132, 159, 159, 160, 160, 176, 176, 252, 252, 281, 281, 290, 290], "X": [51, 51, 58, 58, 78, 78, 87, 87, 102, 102, 113, 113, 125, 125, 135, 135, 139, 139, 156, 156, 172, 172, 180, 180, 251, 251, 290, 290, 298, 298], "A": [60, 60, 85, 85, 97, 97, 97, 97, 107, 107, 116, 116, 116, 116, 122, 122, 149, 149, 156, 156, 156, 156, 176, 176, 245, 245, 291, 291, 291, 291], "M": [63, 63, 76, 76, 76, 76, 93, 93, 98, 98, 116, 116, 120, 120, 124, 124, 146, 146, 150, 150, 173, 173, 181, 181, 245, 245, 263, 263, 325, 325], "R": [72, 72, 74, 74, 79, 79, 86, 86, 91, 91, 121, 121, 124, 124, 135, 135, 140, 140, 148, 148, 159, 159, 175, 175, 235, 235, 283, 283, 306, 306]}, "dispersion_cm-1": {"(ζ, 0, 0)": {"ζ = 0": [0, 0, 0, 57, 57, 67, 93, 97, 97, 101, 116, 116, 123, 126, 127, 137, 137, 151, 164, 165, 168, 168, 176, 179, 224, 267, 267, 271, 315, 315], "ζ = 1/4*": [26, 33, 55, 65, 67, 74, 88, 93, 97, 102, 106, 117, 119, 123, 132, 136, 148, 153, 153, 162, 165, 173, 175, 182, 233, 265, 276, 276, 309, 310], "ζ = 1/2": [51, 51, 58, 58, 78, 78, 87, 87, 102, 102, 113, 113, 125, 125, 135, 135, 139, 139, 156, 156, 172, 172, 180, 180, 251, 251, 290, 290, 298, 298]}, "(ζ, ζ, 0)": {"ζ = 0": [0, 0, 0, 57, 57, 67, 93, 97, 97, 101, 116, 116, 123, 126, 127, 137, 137, 151, 164, 165, 168, 168, 176, 179, 224, 267, 267, 271, 315, 315], "ζ = 1/4*": [37, 45, 63, 64, 75, 81, 90, 93, 98, 107, 107, 115, 122, 123, 125, 127, 140, 154, 154, 163, 164, 171, 177, 184, 237, 258, 265, 290, 299, 321], "ζ = 1/2": [63, 63, 76, 76, 76, 76, 93, 93, 98, 98, 116, 116, 120, 120, 124, 124, 146, 146, 150, 150, 173, 173, 181, 181, 245, 245, 263, 263, 325, 325]}, "(0, 0, ζ)": {"ζ = 0": [0, 0, 0, 57, 57, 67, 93, 97, 97, 101, 116, 116, 123, 126, 127, 137, 137, 151, 164, 165, 168, 168, 176, 179, 224, 267, 267, 271, 315, 315], "ζ = 1/4*": [27, 27, 63, 66, 66, 73, 94, 94, 100, 104, 111, 116, 118, 118, 137, 137, 145, 146, 154, 158, 163, 163, 175, 182, 233, 266, 271, 271, 306, 306], "ζ = 1/2": [49, 49, 57, 57, 87, 87, 103, 103, 110, 110, 114, 114, 117, 117, 129, 129, 132, 132, 159, 159, 160, 160, 176, 176, 252, 252, 281, 281, 290, 290]}}, "density_of_states": {"bin_width_cm-1": 20, "percent_of_modes": [0, 1, 5, 10, 13, 13, 14, 11, 12, 2, 0, 2, 4, 4, 5, 5, 0]}, "mean_frequency_cm-1": 149, "mean_frequency_by_element_cm-1": {"Pd": 123, "S": 252}, "debye_temperature_of_the_mean_frequency_K": 285, "widest_gap_cm-1": 39, "branch_groups": [{"branches": 24, "range_cm-1": [0, 185], "kinetic_energy_percent": {"Pd": 96}}, {"branches": 6, "range_cm-1": [224, 325], "kinetic_energy_percent": {"S": 83, "Pd": 17}}], "zero_point_energy_meV_per_atom": 27.7, "vibrational_free_energy_meV_per_atom": {"50 K": 27, "100 K": 22, "200 K": 0, "298 K": -33, "600 K": -178, "1000 K": -429}, "vibrational_entropy_J_per_K_mol_atoms": {"50 K": 4.5, "100 K": 13.7, "200 K": 27.7, "298 K": 36.9, "600 K": 53.9, "1000 K": 66.5}, "isochoric_heat_capacity_J_per_K_mol_atoms": {"50 K": 9.0, "100 K": 17.2, "200 K": 22.3, "298 K": 23.7, "600 K": 24.6, "1000 K": 24.8}, "isochoric_specific_heat_at_298_K_J_per_g_K": 0.259, "mean_on_site_force_constant_N_per_m": {"Pd": 109, "S": 128}, "rms_displacement_along_one_axis_at_298_K_Å": {"Pd": 0.09, "S": 0.087}, "rms_displacement_along_one_axis_at_0_K_Å": {"Pd": 0.039, "S": 0.049}, "rms_displacement_by_axis_at_298_K_Å": {"Pd": {"c": 0.092, "perpendicular to c": 0.089}, "S": {"c": 0.094, "perpendicular to c": 0.084}}}, "measured": ["Measured: heat capacity 27.476 cal/(mol K), or 22.992 J/(K·mol of atoms) (298 K).", "Measured: heat capacity 120 J/(mol K) (298.15 K, adiabatic calorimetry).", "Measured: heat capacity 27.48 cal/(mol K) (298.15 K, adiabatic calorimetry).", "Measured: standard entropy 180 J/(mol K) (298 K)."], "structure": {"cell": {"a": 5.15, "c": 5.617}, "sites": [["Pd", "8e", 0.1488, 0.2676, 0.3421], ["S", "2a", 0, 0, 0]], "relaxed_in": "r²SCAN", "starting_structure": "a calculated one from the Materials Project"}, "ground_state": {"method": "r²SCAN", "program": "dft", "energy_above_hull_meV_per_atom": 0, "magnetic_order": "none"}, "notes_on_the_results": {"notes": ["The zone's boundary is listed only where a wave doubles the cell. The softest mode there has 94% of its kinetic energy on Pd, and moves the atoms mostly perpendicular to c. Pd moves furthest."]}, "run_times": {"this_property": ["r²SCAN single point (10 atoms, 1,024 k-points): 51 s on 4 vCPUs (AMD EPYC).", "r²SCAN single point, 51 runs: from 42 s (10 atoms, 1,024 k-points) to 4.3 min (40 atoms, 256 k-points) on 16 vCPUs (AMD EPYC), summing to 1.9 h.", "phonopy, phonon spectrum and thermal properties from given force constants (10 atoms): 2 s on 4 vCPUs (AMD EPYC).", "phonopy, phonon density of states from given force constants (10 atoms): 2 s on 4 vCPUs (AMD EPYC).", "phonopy, phonon dispersion from given force constants (10 atoms): 2 s on 4 vCPUs (AMD EPYC).", "Together these used 31 vCPU-hours."]}}